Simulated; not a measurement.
{"formula": "Pr3WO6(BO3)", "space_group": "P6_3", "property": "surface energy and band edges", "of": {"face": "(1 0 -1 1)", "terminations": ["2 O, with Pr at 0.19 Å beneath it as cut", "Pr, with O at 0.27 Å and O at 0.56 Å beneath it as cut"]}, "method": {"name": "r²SCAN on a slab", "program": "our DFT code"}, "notes": ["The cut breaks 14.5 Pr–O (2.38 to 2.64 Å) and 1.2 W–O (1.88 Å) bonds per nm², for the two new faces together.", "The slab's two sides differ, so its energy and stress are their means, and any pair of numbers is in the order of the terminations.", "The slab is bare and stoichiometric. A learned potential (PET-OMat) chose its cut.", "The values leave out spin–orbit coupling.", "The remaining notes are on the crystal's structure and ground state.", "Pr is calculated as trivalent, with its 4f electrons held in the core, so their moment and levels are left out. Its PAW file is pslibrary's, regenerated with an added f projector that was set by agreement with VASP.", "Pr's filled 4f level can really lie above the anions' bands, and narrow the gap greatly.", "The gap in r²SCAN is usually too narrow, unless a real 4f level lies inside it.", "The ground state's values with spin–orbit coupling are our DFT code's without it, plus the changes that VASP finds in r²SCAN, since our DFT code can't add it with our PAW files that hold 4f electrons in the core."], "caution": "Some of these results are doubtful; see the notes after them.", "values": {"mean_surface_energy_J_per_m2": null, "ionisation_energy_eV": null, "electron_affinity_eV": null}, "structure": {"cell": {"a": 8.774, "c": 5.578}, "sites": [["Pr", "6c", 0.0842, 0.3592, 0], ["W", "2b", "1/3", "2/3", 0.459], ["B", "2a", 0, 0, 0.3431], ["O", "6c", 0.0449, 0.1741, 0.3508], ["O", "6c", 0.1402, 0.6213, 0.2352], ["O", "6c", 0.2013, 0.7285, 0.6604]], "relaxed_in": "r²SCAN", "starting_structure": "a calculated one from the Materials Project", "slab": {"atoms": 140, "thickness_A": 22.5, "surface_cell": {"a": 8.77, "b": 10.4, "gamma": 65.0}}}, "ground_state": {"method": "r²SCAN", "program": "our DFT code", "energy_above_hull_meV_per_atom": 0, "magnetic_order_without_4f_moments": "none"}, "notes_on_the_results": {"notes": ["As cut, the slab has an electric field inside, from a polar cut or from charge that passes between its sides, and it wasn't relaxed. Another termination of this face needn't have one. Such a field tilts a slab's levels, and makes its energy depend on its thickness. So its figures are unreliable, and none is given as a value."], "on_the_method": {"known_error": "None applies, since it gives no value."}}, "run_times": {"this_property": ["The learned potential PET-OMat, first guess at the structure, which DFT may not use (28 atoms): 8 s on 4 vCPUs (Intel Xeon).", "The learned potential PET-OMat, screening and relaxations of candidate slabs, 5 runs: from 2.2 min (at most 128 atoms, 1 face) to 7.5 min (at most 128 atoms, 11 faces) on 16 vCPUs, summing to 22 min.", "Our DFT code, r²SCAN relaxation in a fixed cell, 4 runs (6 k-points, cell with vacuum): from 40 s (56 atoms, 9 steps) to 3.2 min (140 atoms, 6 steps) on 16 vCPUs, summing to 5.8 min.", "Our DFT code, r²SCAN single point, 14 runs: from 24 s (84 atoms, 3 k-points, cell with vacuum) to 20 min (140 atoms, 42 k-points, cell with vacuum) on 16 vCPUs, summing to 72 min.", "Our DFT code, r²SCAN single point, 4 runs (28 atoms): from 40 s to 66 s (both of those: 48 k-points) on 4 vCPUs (Intel Xeon), summing to 3.2 min.", "Our DFT code, r²SCAN single point with band energies, 2 runs (cell with vacuum): 2.8 min (140 atoms, 8 k-points, bands at 18 k-points) and 3.6 min (84 atoms, 12 k-points, bands at 22 k-points) on 16 vCPUs.", "Our DFT code, r²SCAN single point with band energies (28 atoms, 36 k-points, bands at 1 k-point): 25 s on 4 vCPUs (Intel Xeon).", "Our DFT code, HSE06 single point with band energies (28 atoms, 36 k-points, bands at 3 k-points): 5.2 min on 16 vCPUs (Intel Xeon).", "Our DFT code, HSE06 single point, 2 runs (cell with vacuum): 8.2 min (56 atoms, 6 k-points) and 45 min (84 atoms, 3 k-points) on 16 vCPUs.", "Together these used 44 vCPU-hours.", "These runs were for 5 cuts of its faces together."]}}